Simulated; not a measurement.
{"material": "amorphous Sn₆₅In₂₀W₁₅ oxide", "nominal_atomic_percent": {"In": 6.56, "O": 67.21, "Sn": 21.31, "W": 4.92}, "how_its_cells_were_made": "The learned potential PET-MAD-S 1.6 cooled 6 melts of about 99 atoms (starting temperature 3400 to 3800 K) at 74 to 84 K/ps, with its pressure corrected to DFT's, to 45% of their starting temperature, and then to 300 K in a few ps. VASP, in r²SCAN+rVV10 without spin, then relaxed each glass's atoms and volume at 0 K. Springs kept the hot anions from pairing. So fast a quench leaves more disorder than a real glass has, and the composition may really crystallise or unmix.", "cells": 6, "density": {"method": "The volume that VASP's r²SCAN+rVV10 gave after the learned potential's quench.", "known_error": "It was 4% from the measured density (root mean square) in 45 oxide glasses and dense films.", "g_per_cm3": 6.58}, "thermal_conductivity": {"method": "Calculated by the harmonic theory of Allen and Feldman, in r²SCAN+rVV10 without spin, by our plane-wave PAW DFT code. That relaxed each cell's atoms again at its volume, to 0.003 eV/Å, and found its force constants by perturbation theory, at 500 eV and Γ. They were interpolated to 4×4×4 wavevectors, with the long-ranged forces of the Born charges. A mode's diffusivity sums its couplings to the others by the heat flux, and we gave that sum's delta function a Gaussian's standard deviation of 1 to 1.1 meV, which is four spacings of the lower half of the modes. The modes have Bose–Einstein statistics, and the structure is frozen at every temperature. Anharmonicity, the long free paths of sound waves, any electrons' heat and a film's interfaces are left out.", "known_error": "It usually reads low, and it failed its check on films. For about 55 bulk oxide glasses at room temperature, it gave a median 0.8 of the measured value, and 0.65 to 1.1 for eight in ten. About a quarter of those were measured as diffusivities, which we multiplied by our own heat capacities. For 19 oxide and nitride films the median was 0.8 too, but that range was 0.5 to 1.6, and it predicted the changes between one laboratory's films no better than assuming none. In–Zn and In–Ga–Zn oxides read 0.45 to 0.75, and no oxide of Hf or Zr could be checked. Other temperatures are nearly unchecked, and the cold values can be much lower still, as Si₃N₄'s was at 100 K.", "numerical_tests": "In tests on three to fourteen oxide cells each, other k-points, a higher cutoff or HSE06 moved the value at 300 K by under 2%. Twice the atoms moved Al₂O₃'s by 2%, and SiO₂'s by −1 ± 8%. VASP's force constants, with our own sum, agreed within 3% in two cells.", "cautions": ["Some of these results are doubtful; see the notes after them."], "at_300_k_w_per_m_k": 0.711, "its_standard_error_over_the_cells": 0.02, "by_cell_at_300_k_w_per_m_k": {"1": 0.716, "2": 0.7, "3": 0.649, "4": 0.667, "5": 0.753, "6": 0.782}, "thermal_diffusivity_at_300_k_mm2_per_s": 0.303, "by_temperature_w_per_m_k": {"100 K": 0.399, "150 K": 0.523, "200 K": 0.608, "250 K": 0.668, "300 K": 0.711, "400 K": 0.765, "500 K": 0.795, "600 K": 0.813}, "notes_on_the_results": {"cautions": ["In cell 1, some interpolated modes away from Γ are imaginary, and are left out."]}}, "minimum_thermal_conductivity": {"method": "Cahill and Pohl's formula, for comparison, with the speeds of sound from Voigt's averages of VASP's r²SCAN+rVV10 elastic constants. For those a learned potential proposed how the ions follow a strain.", "known_error": "For about 75 oxides and nitrides, the value at 300 K was a median 1.0 times the measured one, and 0.7 to 1.6 for eight in ten. Such cells' Young's moduli average about a fifth under the measured ones, so the speeds are probably a tenth low.", "longitudinal_and_transverse_speeds_km_per_s": [4.62, 2.36], "at_300_k_w_per_m_k": 0.85, "at_high_temperature_w_per_m_k": 0.93}, "thermodynamics": {"method": "Our harmonic sums over the same r²SCAN+rVV10 modes of our DFT code, at constant volume.", "known_error": "They weren't checked against measurements. They leave out anharmonicity, expansion, the glass transition and the configurational entropy.", "heat_capacity_j_per_g_k": {"100 K": 0.154, "150 K": 0.226, "200 K": 0.282, "250 K": 0.325, "300 K": 0.356, "400 K": 0.397, "500 K": 0.421, "600 K": 0.435}, "vibrational_entropy_at_300_k_j_per_k_and_mole_of_atoms": 20.4, "zero_point_energy_mev_per_atom": 68.9}, "vibrations": {"method": "Our sums over the same harmonic r²SCAN+rVV10 modes and Allen–Feldman diffusivities of our DFT code, with the cells pooled. A participation ratio is 1 where all atoms share a mode's energy equally.", "known_error": "They weren't checked against measurements. In four cells of various glasses, VASP's wavenumbers agreed within about 5 cm⁻¹ (root mean square). So small a cell describes the lowest band poorly, and overstates a localised mode's participation ratio.", "columns": ["per cent of the modes", "their mean diffusivity in mm²/s", "per cent of the conductivity at 300 K", "their mean participation ratio at Γ", "per cent of the infrared intensity at Γ, by the Born charges of every cell"], "by_wavenumber_per_cm": {"0 to 100": [10.2, 0.549, 24.3, 0.26, 1.0], "100 to 200": [19.5, 0.377, 30.9, 0.34, 5.4], "200 to 300": [17.0, 0.27, 18.1, 0.38, 13.3], "300 to 400": [12.2, 0.21, 9.0, 0.3, 14.7], "400 to 500": [11.8, 0.187, 6.7, 0.23, 17.1], "500 to 600": [9.9, 0.208, 5.2, 0.2, 18.0], "600 to 700": [8.5, 0.202, 3.6, 0.18, 12.6], "700 to 800": [6.4, 0.149, 1.6, 0.12, 8.5], "800 to 900": [2.9, 0.141, 0.5, 0.07, 7.0], "900 to 1000": [1.5, 0.042, 0.1, 0.04, 2.3], "1000 to 1100": [0.1, 0.005, 0.0, 0.04, 0.1]}}, "dielectric_response": {"method": "Perturbation theory in r²SCAN+rVV10 by our DFT code, on a shifted 2×2×2 mesh, with the ions' part from the harmonic modes at Γ. One soft mode can dominate that part in a cell, so these are medians over every cell.", "known_error": "These weren't themselves checked against measurements. In 356 oxide cells both constants were a median 2% above those of a method in VASP, whose static constant erred by about 25% against measured oxides. That one was 1.6 to 1.8 times too high for five of nine films with much La or Zr, and only 0.4 to 0.6 of the four highest measured constants, those of Nb₂O₅, SrTa₂O₆, LaLuO₃ and a bismuth borate.", "electronic_dielectric_constant": 4.28, "static_dielectric_constant": 14.8, "mean_born_charges_e": {"In": 3.47, "O": -2.08, "Sn": 4.19, "W": 5.78}}, "run_times": ["r²SCAN+rVV10 relaxation, perturbation theory with a field and Allen–Feldman sums in our DFT code, 6 runs (98 to 103 atoms): 497 to 759 s each on 16 vCPUs (AMD EPYC)."]}